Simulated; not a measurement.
{"formula": "SrCaZnSb2", "space_group": "Cmc2_1", "property": "electric field gradients and quadrupole couplings", "method": {"name": "r²SCAN+rVV10", "program": "dft", "known_error": "In our tests on 74 crystals, 83 quadrupole couplings of various elements lay typically 10% from the measured ones, and within 25% four times in five, though small ones can be far off."}, "notes": ["The gradients are for atoms at rest. Vzz is the tensor's principal value of largest size. A coupling is the size of eQVzz/h, for the isotope's tabulated quadrupole moment Q (Stone, IAEA, INDC(NDS)-0833, 2021). A site's number counts its element's sites in the structure's order.", "Spin–orbit coupling is left out, which can move the gradients at and beside Sb. In our tests it moved some heavy elements' by next to nothing, and Bi's in Bi₂Se₃ by over half.", "The remaining notes are on the crystal's structure and ground state.", "With spin–orbit coupling a gap in r²SCAN+rVV10 is usually too narrow, so it needn't be nearer the real one than the gap without."], "caution": "Some of these results are doubtful; see the notes after them.", "values": {"sites": {"Sr": {"Vzz_1e21_V_per_m2": 3.2, "asymmetry": 0.26, "isotope": "87Sr", "quadrupole_coupling_size_MHz": 23.6, "highest_NQR_line_MHz": 3.91}, "Ca": {"Vzz_1e21_V_per_m2": 1.22, "asymmetry": 0.09, "isotope": "43Ca", "quadrupole_coupling_size_MHz": 1.21, "highest_NQR_line_MHz": 0.258}, "Zn": {"Vzz_1e21_V_per_m2": 2.09, "asymmetry": 0.58, "isotope": "67Zn", "quadrupole_coupling_size_MHz": 6.17, "highest_NQR_line_MHz": 1.75}, "Sb1": {"Vzz_1e21_V_per_m2": -15.6, "asymmetry": 0.52, "Vzz_axis": "at 84° to its shortest bond (to Zn)", "isotope": "121Sb", "quadrupole_coupling_size_MHz": 204, "highest_NQR_line_MHz": 58.5}, "Sb2": {"Vzz_1e21_V_per_m2": 16.0, "asymmetry": 0.81, "Vzz_axis": "at 37° to its shortest bond (to Zn)", "isotope": "121Sb", "quadrupole_coupling_size_MHz": 210, "highest_NQR_line_MHz": 57.4}}}, "structure": {"cell": {"a": 4.585, "b": 17.621, "c": 7.234}, "sites": [["Sr", "4a", 0, 0.202, 0], ["Ca", "4a", 0, 0.0168, 0.282], ["Zn", "4a", 0, 0.41, 0.1233], ["Sb", "4a", 0, 0.1629, 0.5261], ["Sb", "4a", 0, 0.4365, 0.5027]], "relaxed_in": "r²SCAN+rVV10", "starting_structure": "a calculated one from the Open Quantum Materials Database"}, "ground_state": {"method": "r²SCAN+rVV10", "program": "dft", "energy_above_hull_meV_per_atom": 0, "magnetic_order": "none"}, "notes_on_the_results": {"notes": ["By Löwdin's projections, Sb1's p orbital along the axis of Vzz holds 1.48 electrons, and the two across it 1.39 each on average; Sb2's p orbital along the axis of Vzz holds 1.36 electrons, and the two across it 1.44 each on average. These counts move charge from anions to cations, so they compare only between sites with like neighbours, and to about 0.03 electron. In our tests an imbalance of under 0.2 electron followed the gradient poorly.", "Where the asymmetry is near 1, Vzz's sign and axis say little.", "The remaining notes are on the crystal's structure and ground state.", "In r²SCAN+rVV10, a gap as narrow as this crystal's is often half the real one, or less."]}, "run_times": {"this_property": ["r²SCAN+rVV10 single point with electric field gradients (10 atoms, 160 k-points): 37 s on 4 vCPUs (AMD EPYC).", "r²SCAN+rVV10 single point (10 atoms, 160 k-points): 43 s on 4 vCPUs (AMD EPYC).", "Together these used 5.3 vCPU-minutes."]}}